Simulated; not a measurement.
{"step": "Al(N(CH3)2)Cl* → Al(N(CH3)2)* + Cl*", "face": "D0₂₃-ZrAl₃(110)", "about": "Part of a network of reactions for the thermal atomic layer deposition of ZrAl3 on itself. The slab was cut from the crystal at rev-vdW-DF2's lattice (a = 4.007, c = 17.296 Å), and is 8.6 Å thick, with its lowest 57% of atoms held and Al outermost. In rev-vdW-DF2 it had the lowest surface energy of 26 endings of 5 low-index faces that aren't polar, each in its smallest cell, at chemical potentials midway between those of the film's equilibria with its two neighbouring solids. In rev-vdW-DF2's tests of this slab with Cl, CO and an adatom, a finer k-mesh than the energies' moved an energy of adsorption by up to 0.03 eV (1.9%), a wider cell (where the site was the same) by 0.01 eV (0.7%), and more held layers by 0.05 eV (3.6%), where the percentages are of those energies' mean size. The film is taken to be this form of the crystal, though it may grow in another, or be amorphous.", "method": "Plane-wave PAW DFT in our DFT code. rev-vdW-DF2 made the structures and vibrations, from starts that learned potentials proposed, and r²SCAN+rVV10, optB88-vdW and RPBE are single points on those structures. optB88-vdW is close kin to rev-vdW-DF2, so their agreement shows little, and RPBE has no dispersion, so it binds large fragments too weakly. A star marks what is adsorbed. Each fragment is alone in its cell on a clean face, where a film that grows is crowded and rough. Energies are electronic, with no zero-point energy unless they say so. The slab is Al66Zr18, with its lowest 48 atoms held, in a cell of 1.47 nm² by 27.5 Å, with a dipole correction. Its k-mesh is 2×2 shifted for structures and 3×3 shifted for energies, which are extrapolated from a Gaussian smearing of 0.2 eV. Each energy had a search for lower electronic states. rev-vdW-DF2's also tested for a magnet, and the other methods have spin only where it found one. Wavenumbers are with the slab held still, so by the reduced mass the stretch of a bond to one of its atoms is too low, by up to about half where that atom is much the lighter. Reactants and products are each at their lowest found, and apart, from runs that aren't among those timed here. Atoms count as bonded within 1.22 times the sum of their covalent radii plus 0.1 Å, and hollows of different stacking aren't told apart.", "search": "The learned potential PET-MAD began 18 scans and 40 guesses with the bonds half made, and refined the lowest, which it also tried at 24 other places. Another learned potential climbed from 32 copies of the lowest tops. DFT tried 4 of the lowest paths, and a lower one may exist. Moves between sites and conformers are taken to be faster than the step. One calculator jumped between all these structures, which is the likely cause of any warning on its trajectory's energy.", "known_errors": ["Against 15 barriers of small molecules on Ru, Rh, Ir and NiAl, derived from measurements (three are those of functionals that match molecular beams, one of them RPBE), the mean absolute error was 0.41 eV (46% of the mean size) in rev-vdW-DF2, 0.50 (55%) in r²SCAN+rVV10, 0.35 (39%) in optB88-vdW and 0.16 (18%) in RPBE. On average rev-vdW-DF2 put the 7 from the gas 0.56 eV (77%) too low, the 5 splittings on the surface 0.29 eV (31%) too low and the 3 recombinations 0.28 eV (22%) too high. In rev-vdW-DF2, 29 differences between them of over 0.2 eV (0.87 on average) were 58% off, and 86% had the right sign. So rev-vdW-DF2 missed our pass mark (0.2 eV and 25%, with differences under 50% off and 85% right in sign). RPBE met it. Trends between faces are barely tested. No measured case had a halogen, a precursor or a large ligand, or was on Mo or a silicide.", "In all 26 whole reactions that were checked against tabulated enthalpies (of metal halides, carbonyls and RuO₄), all four methods put the way from the gaseous precursor to the film too far uphill, by a mean 1.6 to 1.9 eV a molecule (47% to 57% of the mean size). Their spread doesn't show this error, and how it's shared among the steps is unknown.", "A random 162 steps were searched again on PET-MAD alone, about three times as hard and from another seed. In rev-vdW-DF2 its top was over 0.1 eV lower (about 14% of a typical barrier) in 24, and that much higher in 11. Only 10 of the lower ones were converged saddles that lead to the products, and those were at most 0.5 eV lower.", "As a test of the program alone, VASP made r²SCAN+rVV10 single points on the same structures for 1099 steps of smaller fragments without spin. Its barriers differed from our DFT code's by a mean 0.004 eV (0.6% of their mean size), and by at most 0.03."], "outcome": "The top is a saddle that was converged on DFT's forces, with a negative curvature along its mode. DFT relaxations from its two sides gave the structures before and after it. Those could stop at 0.05 eV/Å, so either may be a shelf and no true minimum.", "top_above_the_reactants_eV": {"rev-vdW-DF2": 0.59, "r²SCAN+rVV10": 0.69, "optB88-vdW": 0.6, "RPBE": 0.59, "range": "0.10 eV, 16% of their mean size (0.10 eV without RPBE)"}, "reaction_energy_eV": {"rev-vdW-DF2": 0.42, "r²SCAN+rVV10": 0.42, "optB88-vdW": 0.46, "RPBE": 0.4, "range": "0.06 eV, 14% of their mean size (0.04 eV without RPBE)", "signs": "agree"}, "rates": {"about": "By transition-state theory, at kT/h over the highest in free energy of the top and the two sides, with no tunnelling, diffusion or count of equivalent paths. Where two fragments meet, a constant is per site, and is to be multiplied by both coverages. The adsorbate's atoms vibrate harmonically on a rigid slab, with imaginary modes and those under 50 cm⁻¹ raised to that, which understates the entropy of what is loosely bound.", "°C": [200, 300, 400], "forward": {"rev-vdW-DF2_zero_point_change_to_the_top_eV": -0.02, "rev-vdW-DF2_prefactor_over_the_top_at_300_°C_per_s": "3.2e+12", "log10_rate_constant_per_s": {"rev-vdW-DF2": [6.4, 7.5, 8.3], "r²SCAN+rVV10": [5.3, 6.6, 7.5], "optB88-vdW": [6.3, 7.4, 8.2], "RPBE": [6.4, 7.5, 8.2], "range": [1.1, 0.9, 0.8], "range_without_RPBE": [1.1, 0.9, 0.8]}}, "backward": {"rev-vdW-DF2_zero_point_change_to_the_top_eV": -0.01, "rev-vdW-DF2_prefactor_over_the_top_at_300_°C_per_s": "6.3e+12", "log10_rate_constant_per_s": {"rev-vdW-DF2": [11.1, 11.4, 11.6], "r²SCAN+rVV10": [10.0, 10.5, 10.9], "optB88-vdW": [11.4, 11.6, 11.8], "RPBE": [10.8, 11.2, 11.4], "range": [1.4, 1.1, 0.9], "range_without_RPBE": [1.4, 1.1, 0.9]}}}, "in_rev-vdW-DF2": {"apart": {"Al(N(CH3)2)Cl*": "Al to 4 Al and 1 Zr; N to 1 Al", "Al(N(CH3)2)*": "Al to 5 Al; N to 1 Al", "Cl*": "Cl to 2 Al"}, "along_the_path": {"before": {"eV_against_the_top_on_the_structures_mesh": -0.63, "parting_Al1–Cl11_Å": 2.16, "bonded": "Al to 4 Al and 1 Zr; N to 1 Al"}, "top": {"eV_against_the_top_on_the_structures_mesh": 0.0, "parting_Al1–Cl11_Å": 3.43, "bonded": "Al to 4 Al and 1 Zr; N to 1 Al; Cl to 1 Al"}, "after": {"eV_against_the_top_on_the_structures_mesh": -0.15, "parting_Al1–Cl11_Å": 4.18, "bonded": "Al to 4 Al and 1 Zr; N to 1 Al; Cl to 2 Al"}}, "at_the_top": {"bonds_to_the_slab_Å": {"Al1–Al(s)": [2.63, 2.68, 3.08, 3.17], "Al1–Zr(s)": [2.69], "N6–Al(s)": [2.11], "Cl11–Al(s)": [2.24]}, "own_bonds_Å": {"Al1–N6": 1.93, "C2–N6": 1.48, "N6–C7": 1.48}, "bader_charge_e": -1.29, "bader_charges_e": {"Al1": 0.44, "C2": 0.3, "N6": -1.52, "C7": 0.28, "Cl11": -0.85}, "work_function_eV": {"clean": 4.21, "with_it": 4.01}, "d_band_centre_of_the_bonded_atoms_when_clean_eV": 1.24, "largest_move_of_a_slab_atom_Å": 0.26, "wavenumbers_cm-1": "49i 61 78 84 106 171 185 217 230 249 257 263 334 394 529 887 1017 1073 1094 1131 1207 1384 1410 1417 1435 1437 1453 2897 2901 2958 2968 2970 2987", "structure_Å": "Al1 0.00 0.00 1.07; C2 1.63 -1.83 2.70; H3 1.03 -2.61 2.21; H4 1.21 -1.64 3.70; H5 2.66 -2.22 2.81; N6 1.64 -0.59 1.89; C7 2.44 0.44 2.58; H8 3.49 0.12 2.67; H9 2.40 1.39 2.03; H10 2.04 0.62 3.60; Cl11 -3.16 -0.55 2.26; Zr(s) -0.51 -0.43 -1.54; Al(s) 1.51 1.59 -1.22; Al(s) -1.06 2.24 0.17; Al(s) -2.93 0.12 0.13; Al(s) 2.21 -0.96 -0.12"}}, "run_times": ["a search for a fragment's poses with the learned potential PET-MAD (95 atoms): 698 s on 16 vCPUs (AMD EPYC).", "a search for a step's saddles with the learned potential PET-MAD (95 atoms): 467 s on 16 vCPUs (AMD EPYC).", "rev-vdW-DF2 search for a saddle and its ends in our DFT code, with the learned potential PET-MAD choosing the steps, 2 runs (95 atoms): 358 to 882 s each on 16 vCPUs (AMD EPYC).", "rev-vdW-DF2 relaxation of a slab in our DFT code (84 atoms): 34 s on 16 vCPUs (Intel Xeon).", "rev-vdW-DF2 single point on a slab in our DFT code, with a search for lower electronic states, 3 runs (84 to 95 atoms): 20 to 343 s each on 16 vCPUs (AMD EPYC, Intel Xeon).", "r²SCAN+rVV10 single point on a slab in our DFT code, with a search for lower electronic states, 2 runs (84 to 95 atoms): 112 to 500 s each on 16 vCPUs (AMD EPYC, Intel Xeon).", "optB88-vdW single point on a slab in our DFT code, with a search for lower electronic states, 2 runs (84 to 95 atoms): 45 to 71 s each on 16 vCPUs (AMD EPYC).", "RPBE single point on a slab in our DFT code, with a search for lower electronic states, 2 runs (84 to 95 atoms): 30 to 40 s each on 16 vCPUs (AMD EPYC).", "searches for saddles and their ends with a learned potential, and not DFT (95 atoms): 57 s on one shared H100.", "rev-vdW-DF2 force constants of an adsorbate by finite differences in our DFT code, 2 runs (95 atoms): 476 to 551 s each on 16 vCPUs (AMD EPYC)."]}